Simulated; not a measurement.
{"formula": "TaNb2In", "space_group": "P4/mmm", "property": "optical response and colour of a metal", "method": {"name": "r²SCAN", "program": "dft", "known_error": "In our tests on 21 metals, its reflectance near 633 nm missed the measured one by 4 percentage points in the median, but by 19 to 28 in copper, TiN and AuAl₂, and in an earlier test by 38 in VN."}, "notes": ["The spectrum is that of independent particles, without local fields or spin–orbit coupling. The free electrons' damping isn't calculated, but taken as 0.1 eV. The transitions between bands are smeared by 0.1 eV, and their lifetimes, which would smooth peaks and dips, are left out.", "A reflectance is a flat surface's at normal incidence, and the colour is that of its mirror reflection in daylight. They and ε are means over polarisations. The film is free-standing and has that mean ε, and the sunlight is AM1.5G. The sphere is far smaller than the wavelength, and a value for a range is a mean over photon energy.", "The lowest plasmon is taken as the first energy at which ε₁ rises through zero with an ε₂ under 2, or under 5 if that zero is sharp. The strongest peak of energy loss can lie far higher. Over 8 eV ε₁ often grazes zero, so the plasmon can be many eV wide, and another zero could have counted. Its energy hasn't been tested against measurement."], "caution": "The crystal's structure or ground state is in some doubt; see the notes after the results.", "values": {"unscreened_plasma_energy_of_free_electrons_eV": 3.62, "least_unscreened_plasma_energy_over_polarisations_eV": 3.21, "polarisation_of_plasmon_and_onset": "along c", "lowest_plasmon_eV": 18.98, "interband_onset_eV": null, "reflectance_percent": {"450 nm": 50, "550 nm": 61, "633 nm": 62, "650 nm": 62}, "permittivity_at_633_nm": {"ε1": -3.2, "ε2": 30}, "interband_ε2": {"0.5 eV": 43, "0.75 eV": 52, "1 eV": 59, "1.25 eV": 43, "1.5 eV": 36, "2 eV": 28, "3 eV": 17, "5 eV": 9.4}, "plasmonic_quality_−ε1/ε2_at_633_nm": 0.11, "colour_CIELAB": {"L*": 82, "a*": -1, "b*": 9, "C*": 9}, "sunlight_absorbed_by_an_opaque_piece_percent": 39, "daylight_through_a_10_nm_film_percent": 19, "width_of_hyperbolic_range_eV": 0.0, "absorption_of_a_small_sphere_in_water_um2_per_um3": {"400 to 700 nm": 13, "700 to 1350 nm": 3.6}, "mean_interband_ε2_from_800_to_2500_nm": 47}, "structure": {"cell": {"a": 4.542, "c": 3.61}, "sites": [["Ta", "1a", 0, 0, 0], ["Nb", "2e", 0, 0.5, 0.5], ["In", "1c", 0.5, 0.5, 0]], "relaxed_in": "r²SCAN", "starting_structure": "a calculated one from the Alexandria database"}, "ground_state": {"method": "r²SCAN", "program": "dft", "energy_above_hull_meV_per_atom": 38, "magnetic_order": "none"}, "notes_on_the_results": {"notes": ["The free electrons' plasma energy is 3.62 eV (3.2 across c and 4.3 along c). The plasmon is given for light polarised along c, where the crystal conducts best. That polarisation's ε₁ first rises through zero at 0.67 eV, but with an ε₂ of 42 that is too damped to count as a plasmon. The lowest zero that is sharp, or has little loss, is the plasmon at 18.98 eV.", "Up to 8 eV, the mean ε₂ of the transitions between bands has a local peak of 60 at 1.0 eV. For light polarised along c, the ε₂ of the transitions between bands is already over 1 at 0.3 eV, the lowest energy that is looked at, so no onset is given. A clear window, in which it stays under 1 just above the plasmon, is looked for only where the plasmon lies under 5 eV.", "At 633 nm, depending on the polarisation, it reflects 60% across c and 64% along c, a contrast of 3 points by the unrounded values.", "The absorption of a small sphere of it in water has no strong, clear peak between 0.5 and 5 eV, but rises to 54 μm² per μm³ by 5 eV. The sphere's plasmon needs ε₁ near −3.5 and a small ε₂.", "From 3.13 eV to 4.07 eV, ε₁ is negative for one polarisation and positive for another, and that is the widest of several such stretches. But to count as hyperbolic it has to be larger in size than ε₂ in both, and no such range is 0.05 eV wide. Within that stretch it comes nearest at 3.81 eV, where ε is −4.1 + 16i across c and 4.3 + 17i along c.", "The remaining notes are on the crystal's structure and ground state.", "Another structure of this formula, one from Alexandria in space group P4/mmm too but with its atoms arranged differently, lies 33 meV per atom below the crystal."]}, "run_times": {"this_property": ["r²SCAN single point with independent-particle optics (4 atoms, 768 k-points, 384-point k-mesh for the optics, 65 bands, k·p interpolation between the k-points): 43 s on 4 vCPUs (Intel Xeon)."]}}